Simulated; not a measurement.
{"formula": "K3La3ZrSe8", "space_group": "R-3m", "property": "orbital make-up of the electronic states", "method": {"name": "r²SCAN+rVV10, with Löwdin's projections of the states", "program": "our DFT code", "known_error": "In our tests on 61 crystals, our DFT code and VASP agreed within 0.05 eV on a centre and 1 point on a share nine times in ten, but another choice of orbitals often changes a share by 10 to 60% of itself, and typically moves a centre by 0.1 eV, or by 0.3 for an early metal's d and 0.7 for a metal's p."}, "notes": ["Our DFT code projects the states on free atoms' orbitals, made orthogonal by Löwdin's method, and our own script averages over energy, so counts and shares are approximate.", "A shell's centre is the mean energy of the middle 80% of its filled states, over all its element's atoms, and its marks are the means around their 10% and 90% points. Its count includes its share of the bonds, so a formally empty shell has one too.", "Energies are from the valence-band top, and states are counted down to −12 eV, or −17 for K 3p, La 5d, Zr 4d and Se 4p. A shell may have gaps between its marks, so its centre is a mean and needn't be a level. Weight in a distant band can pull a mark far out, and the centre too.", "The shares of the highest filled and the lowest empty state are means over any states that are degenerate with them. Those within 0.3 eV can differ, since a flatter band nearby can outweigh that state.", "The rest of the states lies in shells that aren't named, such as most elements' outer s, or in no orbital, as between the atoms. Most metals' empty p shells aren't projected on, so their neighbours' counts and shares take in part of that weight.", "The d shell of La is wide enough to take in part of the neighbours' states, so its weight in the filled states can be too high.", "The f shell of La is empty in the free atom, so its count is mixed in from other states, and its weight in the filled states depends much on the projection.", "These states are calculated without spin–orbit coupling, which would split Se 4p.", "The remaining notes are on the crystal's structure and ground state.", "The gap in r²SCAN+rVV10 is typically 20 to 30% too narrow, by our tests."], "structure": {"cell": {"a": 8.589, "c": 22.922}, "sites": [["K", "9d", 0.5, 0, 0.5], ["La", "9e", 0.5, 0, 0], ["Zr", "3a", 0, 0, 0], ["Se", "6c", 0, 0, 0.2607], ["Se", "18h", 0.1525, 0.8475, 0.0672]], "relaxed_in": "r²SCAN+rVV10", "starting_structure": "a calculated one from the Alexandria database"}, "values": {"filled_shells": {"K 3p": {"electrons_per_atom": 6.0, "centre_eV": -12.88, "lower_mark_eV": -13.0, "upper_mark_eV": -12.7}, "La 5d": {"electrons_per_atom": 1.7, "centre_eV": null, "lower_mark_eV": null, "upper_mark_eV": -0.8}, "La 4f": {"electrons_per_atom": 0.2, "centre_eV": -0.75, "lower_mark_eV": -3.4, "upper_mark_eV": -0.2}, "Zr 4d": {"electrons_per_atom": 2.5, "centre_eV": null, "lower_mark_eV": null, "upper_mark_eV": -1.3}, "Se 4p": {"electrons_per_atom": 4.8, "centre_eV": -1.32, "lower_mark_eV": -2.4, "upper_mark_eV": -0.3}}, "shares_within_0.3_eV_of_the_valence_band_top_percent": {"Se 4p": 91, "La 4f": 4, "La 5d": 2, "the rest": 3}, "shares_within_0.3_eV_of_the_conduction_band_bottom_percent": {"Zr 4d": 46, "La 5d": 34, "Se 4p": 12, "La 4f": 2, "the rest": 7}, "shares_of_the_highest_filled_state_percent": {"Se 4p": 92, "La 4f": 6, "the rest": 2}, "shares_of_the_lowest_empty_state_percent": {"La 5d": 42, "Zr 4d": 40, "Se 4p": 10, "the rest": 8}}, "ground_state": {"method": "r²SCAN+rVV10", "program": "our DFT code", "energy_above_hull_meV_per_atom": 31, "magnetic_order": "none"}, "notes_on_the_results": {"notes": ["Part of La 5d lies far down, among the s bands, which pull its lower mark down to −10.7 eV, and can pull its centre too, which comes out at −2.48 eV, so neither is given as a value.", "Part of Zr 4d lies far down, among the s bands, which pull its lower mark down to −7.5 eV, and can pull its centre too, which comes out at −2.11 eV, so neither is given as a value.", "The highest energy at which K 3p holds most of the states is −12.76 eV, and the next band begins 0.80 eV above that."]}, "run_times": {"this_property": ["Our DFT code, r²SCAN+rVV10 single point with density of states (15 atoms, 4×4×4 k-mesh, 8×8×8 k-mesh for the density of states): 26 s on 16 vCPUs (AMD EPYC)."]}}